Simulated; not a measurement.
{"formula": "TiRuIrGa", "space_group": "F-43m", "property": "lattice thermal conductivity", "of": {"temperature_K": 300}, "method": {"name": "the phonons' Boltzmann equation with three-phonon, four-phonon and isotope scattering but none by electrons, and wave-like tunnelling between branches, on forces from r²SCAN", "program": "The DFT code, phono3py 4.13 and FourPhonon 1.3, with our own scripts for the force constants", "known_error": "In our test of r²SCAN near 300 K on 44 crystals that are bonded in three dimensions, it lay typically 13% above single crystals' measured values and 50% above polycrystals', and one in ten was off by a factor of 2. None of those was a metal or a magnet, or held hydrogen."}, "notes": ["The conductivity is a mean over directions, for the perfect lattice as it is at 0 K, whether or not that survives to this temperature.", "The force constants were fitted to the forces in 84 randomly displaced supercells, without the long-range forces of Born charges, which need a gap.", "In r²SCAN the crystal has no gap, or one of under 0.1 eV. Heat that electrons carry, which is most of a good metal's, is left out, and so is their scattering of phonons. In our test, InAs, InSb and black phosphorus, whose calculated gaps are under 0.1 eV, came within 13% of their measured conductivities. Cu, TiC and θ-TaN came within 15% of the lattice's part in published calculations that have that scattering, but W was 4 times as high. Al was about 2 to 3.5 times as high as published even without it. TiN, HfN, TaC and NbC, which were checked for their high values, were 4 to 9 times as high as published lattice parts.", "The strongest bonds set the cubic forces' share, which says little of a loosely held atom.", "The carriers' medians are weighted by the heat that each mode carries, and that of the free path needn't be the product of the other two. These medians follow whichever modes still carry the heat, so more scattering can raise them.", "Branches are counted from the lowest at each wavevector.", "The phonons' mesh has 3,375 wavevectors, and a listed mode's share of the heat is that of all its equivalent wavevectors together. The modes nearest Γ also stand for the longer waves that the mesh misses, so their shares, and those of the lowest frequencies, depend on the mesh.", "The grains' walls are taken to scatter every phonon.", "The crystal is taken as perfectly ordered, and any mixing of its elements on one kind of site, as in a solid solution, would usually lower the conductivity, and greatly if their masses differ widely.", "The heat capacity and the diffusivity too are the vibrations' alone.", "The supercells' electrons are smeared by 0.2 eV, which weakens any anomaly that comes from the Fermi surface.", "Wavevectors q are in the reciprocal axes of the conventional cell.", "The values leave out spin–orbit coupling.", "The remaining notes are on the crystal's structure and ground state.", "The ground state's two gaps alone don't show whether spin–orbit coupling has inverted the bands.", "In an intermetallic compound, boride, carbide or silicide of a transition metal, the gap in r²SCAN can be too wide as well as too narrow."], "values": {"conductivity_W_per_m_K": 17, "isotopically_pure_conductivity_W_per_m_K": 18, "conductivity_in_100_nm_grains_W_per_m_K": 11, "frequency_below_which_heat_is_carried_in_100_nm_grains_cm-1": {"50%": 107, "90%": 213}, "percent_of_heat_by_the_lowest_three_branches_in_100_nm_grains": 70, "lattice_thermal_diffusivity_mm2_per_s": 6.1, "isochoric_heat_capacity_MJ_per_m3_K": 2.73, "heat_carriers": {"median_free_path_nm": 44, "median_speed_km_per_s": 2.7, "median_lifetime_ps": 16, "percent_of_heat_capacity_that_carries_half_the_heat": 2.7}, "frequency_below_which_heat_is_carried_cm-1": {"50%": 93, "90%": 197}, "percent_of_heat_by_frequency_cm-1": {"0 to 50": 17, "50 to 100": 38, "100 to 150": 24, "150 to 200": 11, "200 to 250": 5, "250 to 300": 3, "over 300": 2}, "percent_of_heat_by_branch": {"1": 25, "2": 23, "3": 31, "4": 3, "5": 5, "6": 2, "7 to 12": 11}, "modes_that_carry_the_most_heat": [{"branch": 3, "at": "q = (1/15, 1/15, 1/15)", "equivalent_wavevectors": 8, "frequency_cm-1": 37, "speed_km_per_s": 5.7, "lifetime_ps": 51, "percent_of_heat": 3.2}, {"branch": 3, "at": "q = (1/5, 1/15, 1/15)", "equivalent_wavevectors": 24, "frequency_cm-1": 68, "speed_km_per_s": 5.2, "lifetime_ps": 28, "percent_of_heat": 3.1}, {"branch": 3, "at": "q = (2/15, 2/15, 0)", "equivalent_wavevectors": 12, "frequency_cm-1": 59, "speed_km_per_s": 5.4, "lifetime_ps": 38, "percent_of_heat": 2.6}, {"branch": 1, "at": "q = (1/15, 1/15, 1/15)", "equivalent_wavevectors": 8, "frequency_cm-1": 20, "speed_km_per_s": 3.1, "lifetime_ps": 130, "percent_of_heat": 2.5}, {"branch": 2, "at": "q = (1/15, 1/15, 1/15)", "equivalent_wavevectors": 8, "frequency_cm-1": 20, "speed_km_per_s": 3.1, "lifetime_ps": 130, "percent_of_heat": 2.5}, {"branch": 3, "at": "q = (2/15, 0, 0)", "equivalent_wavevectors": 6, "frequency_cm-1": 42, "speed_km_per_s": 5.5, "lifetime_ps": 52, "percent_of_heat": 2.1}, {"branch": 3, "at": "q = (1/5, 1/5, 1/15)", "equivalent_wavevectors": 24, "frequency_cm-1": 88, "speed_km_per_s": 4.8, "lifetime_ps": 25, "percent_of_heat": 2.1}, {"branch": 3, "at": "q = (4/15, 2/15, 0)", "equivalent_wavevectors": 24, "frequency_cm-1": 89, "speed_km_per_s": 4.7, "lifetime_ps": 25, "percent_of_heat": 2.0}], "heat_capacity_weighted_anharmonic_linewidth_percent_of_frequency": 0.39, "cubic_forces_at_classical_thermal_displacements_percent_of_harmonic": 11, "four_phonon_percent_of_heat_carrying_phonons_scattering": 5, "tunnelling_percent_of_conductivity": 0}, "structure": {"cell": {"a": 6.073}, "sites": [["Ti", "4a", 0, 0, 0], ["Ru", "4c", 0.25, 0.25, 0.25], ["Ir", "4d", 0.75, 0.75, 0.75], ["Ga", "4b", 0.5, 0.5, 0.5]], "relaxed_in": "r²SCAN", "starting_structure": "a calculated one from the Open Quantum Materials Database"}, "ground_state": {"method": "r²SCAN", "program": "dft", "energy_above_hull_meV_per_atom": 0, "magnetic_order": "none"}, "notes_on_the_results": {"notes": ["The conductivity would be 6% higher without four-phonon scattering, and 2% lower in the relaxation-time approximation.", "Our own correction for the longest sound waves, which phono3py's mesh samples poorly, gives 7% of the conductivity.", "By the fitted force constants, the lowest optical mode at Γ is 194 cm⁻¹, with 46% of its kinetic energy on Ir and 42% on Ga; and the lowest mode of the waves that double the cell, at L, is 116 cm⁻¹, moving the atoms mostly across the wavevector, with 84% of its kinetic energy on Ir and 11% on Ga. A mode can be low because its atoms are heavy, so these shares needn't show which atom is held most loosely.", "A separate calculation of its harmonic spectrum, by frozen waves, found no imaginary mode at its own wavevectors."]}, "run_times": {"this_property": ["Drawing of randomly displaced supercells: 1 s on 4 vCPUs (Intel Xeon).", "r²SCAN single point, 80 runs: from 11 s (28 atoms, 36 k-points) to 43 s (28 atoms, 54 k-points) on 16 vCPUs, summing to 28 min.", "r²SCAN single point, 8 runs (16 atoms): from 21 s (4×4×4 k-mesh) to 28 s (72 k-points) on 4 vCPUs (AMD EPYC), summing to 3.3 min.", "phono3py and FourPhonon, phonon Boltzmann transport with three-phonon scattering and randomly sampled four-phonon processes, after a fit of force constants to given forces (4 atoms, 3,375 three-phonon q-points): 98 s on 16 vCPUs (Intel Xeon).", "Together these used 8.1 vCPU-hours."]}}